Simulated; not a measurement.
{"formula": "Cd3Se2S", "space_group": "Cc", "property": "point defect", "of": {"defect": "N on S's site"}, "method": {"name": "r²SCAN+rVV10 supercell at one k-point, searched from several starting structures in PBEsol, corrected for its size, and set against HSE06's band edges", "program": "VASP 6.6.1, with our DFT code for the band edges and the permittivity, and pydefect 0.10.1 for the correction", "known_error": "Twenty-four acceptors' levels were 0.26 eV from measured ones on average, and mostly too deep; formation energies were 0.5 eV off for Schottky and Frenkel pairs, nearly all in halides, and a like calculation of neutral oxygen vacancies was 0.8 eV off."}, "notes": ["Charges from +3 to −1 were calculated, in a supercell of 48 atoms whose images lie 11.2 Å apart. There, at one mean-value k-point, away from Γ, VASP relaxed 16 defect structures with PBEsol, and then, with r²SCAN+rVV10, the best at each charge that the defect held. A relaxation stops, often at its first step in the second functional, once it is predicted to gain under 4 meV more in the first or 8 meV in the second, and that gain is counted. One that runs out of steps may have up to 50 meV left. The size correction (after Kumagai and Oba) uses a static permittivity of 9.6.", "N₂ is taken as no richer than at 1000 K and 1 bar, and all else is at 0 K.", "The remaining notes are on the crystal's structure and ground state.", "The gap in r²SCAN+rVV10 is typically 20 to 30% too narrow, by our tests."], "caution": "Some of these results are doubtful; see the notes after them.", "structure": {"cell": {"a": 7.366, "b": 12.766, "c": 7.362, "beta": 109.42}, "sites": [["Cd", "4a", 0, 0.0779, 0], ["Cd", "4a", 0.0025, 0.2439, 0.5121], ["Cd", "4a", 0.0154, 0.4163, 0.0131], ["Se", "4a", 0.3802, 0.084, 0.1332], ["Se", "4a", 0.3814, 0.2524, 0.6327], ["S", "4a", 0.3809, 0.4185, 0.1338]], "relaxed_in": "r²SCAN+rVV10", "starting_structure": "a calculated one from the Alexandria database"}, "values": {"host_band_gap_eV": 1.69, "stable_charges": null, "transition_levels": [{"charges": "+2/+1", "above_valence_band_eV": null, "below_conduction_band_eV": null}, {"charges": "+1/0", "above_valence_band_eV": null, "below_conduction_band_eV": null}, {"charges": "0/-1", "above_valence_band_eV": 0.2, "below_conduction_band_eV": 1.49, "kind": "probably a shallow acceptor"}], "formation_energy_with_fermi_level_at_valence_band_top_eV": {"+3": 3.55, "+2": 3.44, "+1": null, "0": 3.53, "-1": 3.73}, "formation_energy_with_fermi_level_in_mid_gap_eV": 2.89, "growth_for_these_energies": {"favours_the_defect": "most", "chemical_potentials_from_elements_at_0_K_eV": {"N": -1.03, "S": -1.57}, "in_equilibrium_with": ["elemental Cd", "N₂ gas at 1000 K and 1 bar", "solid CdSe from the Materials Project"]}, "unpaired_electrons": {"+2": 1, "+1": 0, "0": 1, "-1": 0}}, "ground_state": {"method": "r²SCAN+rVV10", "program": "our DFT code", "energy_above_hull_meV_per_atom": 3, "magnetic_order": "none"}, "notes_on_the_results": {"notes": ["Aligned by the mean electrostatic potential, HSE06's valence-band top lies 0.29 eV below r²SCAN+rVV10's, and its conduction-band bottom 0.25 eV above r²SCAN+rVV10's, whose gap is 1.15 eV with the supercell's settings. Unless it is said below, a deep level stays put while those edges move, so its depth changes by that edge's shift.", "At a charge of 0 the hole has a wide orbital made of the band's own states, so that hole's energy is counted from the valence-band top, and moves with it from r²SCAN to HSE06.", "At a charge of −1, it has 4 Cd at 2.17 Å, where S had 4 Cd at 2.54 Å. At a charge of 0, with one unpaired electron, it has 4 Cd at 2.18 Å, where S had 4 Cd at 2.54 Å. At a charge of +2, with one unpaired electron and 76% of the atoms' spin on one N, it has 1 S at 1.67 Å and 2 Cd at 2.27 Å, where S had 4 Cd at 2.54 Å (of which 2 Cd are now 3.09 to 4.55 Å away), and lies 1.3 Å off the site, and one S atom has moved 1.6 Å towards the defect's site.", "At a charge of +1 it or the atoms near it can rearrange, but the best such structure that was found misses being stable by 0.32 eV where it comes nearest: it has 1 S at 1.80 Å and 3 Cd at 2.24 Å, where S had 4 Cd at 2.54 Å (of which 1 Cd is now 4.43 Å away), and lies 1.2 Å off the site, and one S atom has moved 1.3 Å towards the defect's site.", "These energies put the crystal 3 meV per atom above its competing phases of other formulas, which is within the functional's error, so it is taken as level with them, which narrows the chemical potentials' range or fixes them.", "The following capture's numbers are only for information, and aren't settled, since a carrier has a wide orbital, which so small a cell confines. At a charge of 0 the defect can capture an electron from the conduction-band bottom, which frees 1.49 eV. The atoms then move, by 0.6 amu^½ Å in mass-weighted distance, and give 0.09 eV to phonons, so the emission peaks at 1.40 eV. Of that relaxation, 0.08 eV is the correction for the cell's size, mostly for the ions' polarisation beyond it. The motion and its forces are only those within the cell. They relax too little within the cell for the phonons' energy to be told from noise, but by a classical estimate the band is 0.16 eV wide at half its height at 300 K. The two states' parabolas cross 5.7 eV up, which is the classical barrier to capture without light. Any error in HSE06's gap passes into these energies.", "The closed shell at a charge of +1 came out unstable beside a stable open one, from whose structure it wasn't started. So a lower form or spin of it may have been missed, and its energy and levels aren't settled.", "These numbers aren't settled, and are only for information. The charges that came out stable are +2, 0 and −1. With the Fermi level at the valence-band top, the formation energy came out at 3.80 eV at a charge of +1. Counted from the valence-band top, the runs put the level (+2/0) at 0.05 eV.", "The level (0/−1) is probably shallow, since nearly all of its depth is the correction for the cell's size. Only the nearest neighbours are listed, so longer bonds may be left out."]}, "run_times": {"this_property": ["Our DFT code, r²SCAN single point, 2 runs (12 atoms): 14 s (3×3×3 k-mesh) and 37 s (5×5×5 k-mesh) on 4 vCPUs (AMD EPYC).", "Our DFT code, r²SCAN single point with band energies (12 atoms, 3×3×3 k-mesh, bands at 78 k-points): 16 s on 16 vCPUs (AMD EPYC).", "Our DFT code, r²SCAN single point with band energies, 2 runs (12 atoms): 17 s (4×4×4 k-mesh, bands at 4 k-points) and 18 s (3×3×3 k-mesh, bands at 11 k-points) on 4 vCPUs (AMD EPYC).", "Our DFT code, HSE06 single point with band energies (12 atoms, 60 k-points, bands at 1 k-point): 3.4 min on 16 vCPUs (AMD EPYC).", "Our DFT code, r²SCAN DFPT Γ-point phonons, permittivity and Born charges with their ground state (12 atoms, 80 k-points, 6×6×6 k-mesh for the density and further k-points of its own for the field's response): 5.8 min on 16 vCPUs (AMD EPYC).", "pydefect, finite-size charge corrections, 19 runs: 2 to 4 s each on 4 vCPUs, summing to 54 s.", "Its runs, timed or not, include those on the perfect crystal, and any on an element, but not those behind its hull of competing phases."]}}